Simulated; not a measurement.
{"formula": "La2Pt4B", "space_group": "P2_1/m", "property": "Bader charges", "method": {"name": "r²SCAN, with Bader's analysis of the density", "program": "our DFT code", "known_error": "In our tests on over 100 crystals, our DFT code's and VASP's mean charges of an element differed by 0.01 e in the median, and by about 0.3 e at most, in perchlorates, where our DFT code's match a calculation with all the electrons."}, "notes": ["Sites are numbered by element in the order of the structure's list, and are given only where an element's atoms differ by 0.05 e or more.", "A Bader charge is not an oxidation state: in a salt it's usually smaller, and in an alloy it also counts how the atoms share the space.", "Our own script averages the atoms' charges, and gives any maximum of the density on a bond between two like atoms of a non-metal or metalloid to those atoms.", "Electrons between the atoms, as in an electride, count as an atom's unless the density has a maximum there.", "The values leave out spin–orbit coupling."], "structure": {"cell": {"a": 5.82, "b": 6.247, "c": 8.299, "beta": 109.65}, "sites": [["La", "2e", 0.2395, 0.25, 0.0863], ["La", "2e", 0.7544, 0.25, 0.5791], ["Pt", "2e", 0.1829, 0.25, 0.445], ["Pt", "2e", 0.6539, 0.25, 0.9241], ["Pt", "4f", 0.2161, 0.5323, 0.7691], ["B", "2e", 0.3539, 0.25, 0.7043]], "relaxed_in": "r²SCAN", "starting_structure": "a calculated one from the Alexandria database"}, "values": {"mean_charges_e": {"La": 1.7, "Pt": -0.96, "B": 0.43}, "charges_of_unlike_sites_e": {"Pt1": -1.11, "Pt2": -1.05, "Pt3": -0.83}, "mean_basin_volumes_Å3": {"La": 20.7, "Pt": 23.4, "B": 7.0}}, "ground_state": {"method": "r²SCAN", "program": "our DFT code", "energy_above_hull_meV_per_atom": 16, "magnetic_order": "none"}, "run_times": {"this_property": ["Our DFT code, r²SCAN single point with Bader charges (14 atoms, 320 k-points): 23 s on 16 vCPUs (AMD EPYC)."]}}